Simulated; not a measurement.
{"formula": "ZrVS4", "space_group": "C2/m", "property": "one free layer's structure and bands, and the energy to peel it off the crystal", "method": {"name": "r²SCAN+rVV10", "program": "dft", "known_error": "Layers with moments or a Hubbard U are all but untested against measurement, and in our tests of r²SCAN+rVV10 on others its exfoliation energies lay within the wide scatter of measurements for three crystals and 35% under the one measurement for a fourth, and of gapless layers only graphene has been compared, whose work function it put 0.3 eV too low."}, "notes": ["The layer's values leave out spin–orbit coupling.", "The free layer keeps the order of spins that it has within the crystal, and no other was tried.", "r²SCAN can give a metal moments that the real one lacks, so the layer's may be false, and so may the bands that it has with them.", "The shortest contact between the crystal's layers is S–S.", "The layer was relaxed with about 14 Å of vacuum between its images, keeping its symmetry, and wasn't tested for distortions or unstable vibrations. Its cell is converged to about 0.3% by its stress, with any steps made between relaxations in fixed cells.", "The space group and the ground state are the bulk crystal's, as are the sizes of the errors in the later notes, though their warnings about the method hold for the layer too.", "The remaining notes are on the crystal's structure and ground state.", "Without a U, r²SCAN+rVV10 can turn an insulating sulfide or selenide with moments into a metal, as r²SCAN did GaV₄S₈ in our tests, though most such metals had no gap in HSE06 either.", "r²SCAN+rVV10 can give a metal moments that are too large, or that the real one lacks, and can choose the wrong order."], "caution": "Some of these results are doubtful; see the notes after them.", "values": {"exfoliation_energy_meV_per_Å2": 20.7, "exfoliation_energy_meV_per_atom": 73, "exfoliation_energy_from_a_better_stacking_meV_per_Å2": 21.2, "layer_band_gap_eV": 0.0, "layer_states_at_fermi_level_per_eV_per_atom": 0.25, "layer_band_overlap_eV": 0.31, "layer_gap_of_one_spin_eV": 0.73, "layer_work_function_eV": 6.25, "layer_magnetic_order": "ferromagnetic", "layer_net_moment_μB_per_formula_unit": 1.0, "layer_thickness_between_outermost_nuclei_Å": 2.94, "layer_strain_when_freed_percent": 0.0, "layer_spacing_in_the_crystal_Å": 5.79, "shortest_contact_between_layers_Å": 3.46}, "structure": {"free_layer": {"layer_group_in_its_standard_setting": "p2/m11", "cell": {"a": 3.499, "b": 6.026, "gamma": 90.0}, "columns": ["element", "x", "y", "height_Å", "moment_within_its_sphere_μB"], "atoms": [["Zr", 0.0, 0.0, 0.0, 0.03], ["V", 0.5, 0.5, 0.0, 1.12], ["S", 0.5, 0.818, -1.47, -0.06], ["S", 0.0, 0.3523, -1.393, -0.09], ["S", 0.0, 0.6477, 1.393, -0.09], ["S", 0.5, 0.182, 1.47, -0.06]], "relaxed_in": "r²SCAN+rVV10"}, "bulk_crystal": {"cell": {"a": 13.009, "b": 3.499, "c": 6.026, "beta": 117.16}, "sites": [["Zr", "2a", 0, 0, 0], ["V", "2d", 0, 0.5, 0.5], ["S", "4i", 0.1207, 0, 0.7672], ["S", "4i", 0.3736, 0, 0.6928]], "relaxed_in": "r²SCAN+rVV10", "starting_structure": "a guess, made by putting other elements into a known structure and scaling its cell"}}, "ground_state": {"method": "r²SCAN+rVV10", "program": "dft", "energy_above_hull_meV_per_atom": 114, "magnetic_order": "ferromagnetic", "kind_of_order_is_decided_in_this_method": false}, "notes_on_the_results": {"notes": ["By an estimate from runs of rigid layers, the crystal would gain 0.6 meV/Å² by sliding its layers to another stacking.", "The layer's bands overlap only slightly, and the method makes gaps too narrow, so the real layer may have one.", "The layer is a half-metal, whose Fermi level lies in the gap of one spin.", "The remaining notes are on the crystal's structure and ground state.", "The magnetic order is undecided, since the lowest states are too close to rank with confidence."]}, "run_times": {"this_property": ["r²SCAN+rVV10 single point, 11 runs (6 atoms, spin-polarised): from 10 s (144 k-points, cell with vacuum) to 55 s (1,728 k-points) on 16 vCPUs (AMD EPYC), summing to 7.2 min.", "r²SCAN+rVV10 relaxation in a fixed cell, 3 runs (6 atoms, 144 k-points, spin-polarised, cell with vacuum, 4 steps): 13 to 17 s each on 16 vCPUs (AMD EPYC), summing to 45 s.", "r²SCAN+rVV10 single point with band energies, 4 runs (6 atoms, 144 k-points, spin-polarised, cell with vacuum): from 11 s (bands at 10 k-points) to 22 s (bands at 183 k-points) on 16 vCPUs (AMD EPYC), summing to 64 s.", "Together these used 2.4 vCPU-hours."]}}